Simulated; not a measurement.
{"formula": "Hf3Zr3NiSb2", "space_group": "P-62m", "property": "relaxed structure and formation energy", "method": {"name": "r²SCAN", "program": "dft", "known_error": "On compounds other than oxides and halides in our tests, it missed measured formation enthalpies by 0.06 eV per atom and volumes by 1.6% on average. Its competing phases and elements may have used any of our builds. Put on one zero, their energies agreed within 0.13 meV per atom in nine of ten, but about one magnetic run in fifty ended in another state."}, "notes": ["A learned potential took the relaxation's first steps, and DFT finished it. No distortion of lower symmetry was looked for, except any that an order of spins or orbitals brings, so the crystal may be unstable against one.", "The values with spin–orbit coupling rest on a further run, with no atom moved. All the others leave it out.", "The hull is built from a list of measured and predicted phases of these elements, in the same method. Most of those were relaxed by a learned potential and then loosely by DFT, which in a few left the potential's cell as it was.", "In our tests the cohesive energies of 22 transition metals missed by 0.4 eV per atom on average, and a compound carries its elements' errors in proportion.", "The states at the Fermi level are averaged over about 0.1 eV.", "Our list of phases has no other structure of this formula, so none was compared."], "values": {"formation_energy_eV_per_atom": -0.648, "energy_above_hull_meV_per_atom": 0, "cohesive_energy_eV_per_atom": 5.75, "band_gap_eV": 0.0, "states_at_fermi_level_per_eV_per_atom": 0.6, "unenhanced_sommerfeld_coefficient_mJ_per_K2_per_mol_of_atoms": 1.41, "density_g_per_cm3": 9.8, "volume_Å3_per_atom": 20.93, "magnetic_order": "none", "formation_energy_with_spin_orbit_eV_per_atom": -0.65, "band_gap_with_spin_orbit_eV": 0.0, "states_at_fermi_level_with_spin_orbit_per_eV_per_atom": 0.6, "dimensions_of_bonding": 3, "is_polar": false, "nearest_neighbours_Å": {"Hf–Ni": 2.59, "Zr–Sb": 2.98}, "neighbours": {"Hf": "2 Ni at 2.59 Å (90° apart), 2 Sb at 3.01 Å, 4 Hf (2 at 3.18 and 2 at 3.65 Å) and 6 Zr (4 at 3.26 and 2 at 3.33 Å)", "Zr": "4 Sb at 2.98 Å, 1 Ni at 3.10 Å, 6 Hf (4 at 3.26 and 2 at 3.33 Å) and 2 Zr at 3.65 Å", "Ni": "6 Hf at 2.59 Å and 3 Zr at 3.10 Å", "Sb": "6 Zr at 2.98 Å and 3 Hf at 3.01 Å"}, "shortest_distances_of_other_pairs_Å": {"Ni–Ni": 3.65, "Sb–Sb": 3.65}, "lowest_mixture_of_other_formulas": [{"formula": "Hf6NiSb2", "space_group": "P-62m", "share_of_atoms": 0.5, "formation_energy_eV_per_atom": -0.55, "structure_is_from": "the Materials Project"}, {"formula": "Zr6NiSb2", "space_group": "P-62m", "share_of_atoms": 0.5, "formation_energy_eV_per_atom": -0.652, "structure_is_from": "the Materials Project"}], "energy_above_that_mixture_meV_per_atom": -47}, "structure": {"cell": {"a": 7.717, "c": 3.652}, "sites": [["Hf", "3f", 0.2376, 0, 0], ["Zr", "3g", 0.5985, 0, 0.5], ["Ni", "1b", 0, 0, 0.5], ["Sb", "2c", "1/3", "2/3", 0]], "relaxed_in": "r²SCAN", "before_relaxation": {"source": "a calculated one from the Open Quantum Materials Database", "space_group": "P-62m", "cell": {"a": 7.755, "c": 3.638}, "sites": [["Hf", "3f", 0.2389, 0, 0], ["Zr", "3g", 0.5987, 0, 0.5], ["Ni", "1b", 0, 0, 0.5], ["Sb", "2c", "1/3", "2/3", 0]]}}, "notes_on_the_results": {"notes": ["The formation energy is relative to hcp Hf, ω-Zr (lower in r²SCAN than its usual form), ferromagnetic fcc Ni and rhombohedral Sb.", "The relaxed crystal is itself among the listed phases, one from OQMD.", "No lower state came from starting with parallel or opposed spins."]}, "run_times": {"relaxation_and_ground_state": ["The learned potential PET-OMat, first guess at the structure, which DFT may not use (9 atoms): 10 s on 4 vCPUs (AMD EPYC).", "r²SCAN single point, 9 runs: from 17 s (9 atoms, 250 k-points, light settings) to 83 s (18 atoms, 5×5×5 k-mesh, spin-polarised, light settings) on 4 vCPUs (AMD EPYC), summing to 5.5 min.", "r²SCAN single point, 3 runs (18 atoms, spin-polarised, light settings): from 31 s (5×5×5 k-mesh) to 57 s (180 k-points) on 16 vCPUs (AMD EPYC), summing to 2.2 min.", "r²SCAN relaxation (9 atoms, 250 k-points, 5 steps): 43 s on 4 vCPUs (AMD EPYC).", "r²SCAN relaxation (9 atoms, 686 k-points, 4 steps): 18 s on 16 vCPUs (AMD EPYC).", "r²SCAN single point with band energies (9 atoms, 275 k-points, bands at 132 k-points): 11 s on 16 vCPUs (AMD EPYC).", "r²SCAN single point with density of states (9 atoms, 128 k-points, 1,024-point k-mesh for the density of states): 31 s on 4 vCPUs (AMD EPYC).", "r²SCAN+SOC single point with density of states (9 atoms, 128 k-points, 1,024-point k-mesh for the density of states): 37 s on 16 vCPUs (AMD EPYC).", "Together these used 81 vCPU-minutes."]}}